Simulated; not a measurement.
{"pair": "Sr–W", "atomic_numbers": [38, 74], "series": ["Short-range repulsion between Sr and another atom", "Short-range repulsion between W and another atom"], "about": "The energy of two neutral atoms as they're pushed together, over that of the separate atoms in the same method. It sets how an ion scatters and slows in plasma etching, sputtering and implantation. Each value is that of the lowest electronic state found with the nuclei at rest. A real collision can be too fast to stay in that state, and can eject electrons, and in a solid the neighbours change the last few eV.", "method": "All-electron calculations in PySCF, spin-unrestricted, with scalar relativity (spin-free X2C), Gaussian nuclei, density fitting and no spin–orbit coupling. The basis is Dyall's uncontracted all-electron triple-zeta one, to which we added even-tempered diffuse functions, and d and f functions in its gaps. It has no counterpoise correction. Of the functionals, r²SCAN is the main one, and only ωB97M-V has a term for dispersion.", "search": "At each distance r²SCAN searched the spins and the numbers of filled σ, π, δ and φ orbitals, in the like double-zeta basis, with real orbitals and the symmetry C2v. It moved one electron at a time, tried the neighbouring distances' configurations and orbitals, and tried opposite spins on the two atoms. The other methods ranked up to twelve of its configurations within 2 eV of its lowest, in that basis. Its own lowest few and each of theirs were then run in the triple-zeta basis, where each method gives its lowest. They all start from r²SCAN's orbitals, so they can miss a state that it puts higher or lacks, as where Hartree–Fock would part the two spins further, or slide into another of the same symmetry. No solution's stability was tested, so one may be a saddle point, and too high. For each free atom, up to eight within 2 eV were run in every method. A d-block atom was also run from every high-spin filling of its s and d orbitals, and of their hybrids. Under about 100 eV, Hartree–Fock then made a like search of its own for the pair, and gives the lower of its two results. MP2 and CCSD(T) weren't run on that search's states.", "correlated_methods": "CCSD(T) is unrestricted MP2 in the triple-zeta basis, plus the difference between CCSD(T) and MP2 in the double-zeta one, without its highest empty orbitals. For the pair it's the lowest over the configurations that are lowest in r²SCAN, ωB97M-V or MP2. A run with an amplitude over 0.6 has broken down, and isn't counted, for the pair or for an atom. CCSD(T) also needs the same Hartree–Fock determinant in both bases. So under 100 eV it isn't given where a jump in the difference between their MP2 correlation energies suggests otherwise, as at about 0.2% of points. MP2 and CCSD(T) correlate the outer 36 of the 112 electrons, and are given only at distances where a gap still lies between those and the rest. In MP2 tests of four heavy pairs that freeze shallow shells, that raised the repulsion by up to 4% at 20 to 110 eV, and by up to 16% at a few eV.", "formulas": "ZBL, Kr–C and Molière aren't calculations of this pair. They're the general screened Coulomb formulas that simulators of sputtering and implantation use, with the last two on Firsov's screening length, as in SDTrimSP's manual (Mutzke et al., report IPP 2019-02).", "numerical_checks": "A sample of 89 pairs was searched again, about twice as widely. Atoms with open d shells are the hardest to search, and there is one such atom in 39 of those pairs, and two in 14. Of the sample's 1845 distances, the second search was over 0.05 eV lower at 5 (at worst by 0.08 eV, for Mg–La at 2.2 Å, or 4% of its energy of 2.11 eV), and the first at 4 (at worst by 0.12 eV, for Br–Zr at 2 Å, or 7.1% of its energy of -1.67 eV). At 24 test geometries of 12 pairs, a much finer grid, exact integrals on the same density, and dropping fewer nearly dependent functions each moved r²SCAN's repulsion by at most 0.004 eV, and at most 0.7%.", "lab_check": "This sort of pair hasn't been checked against measurements, which we have only for pairs of noble gases. Pairs of noble gases missed our check against 26 curves of 14 pairs, which were fitted to the scattering of fast beams between 1954 and 1974, and mostly come from one review (Leonas, Sov. Phys. Usp. 15, 266 (1973)). At the middles of those curves, from 0.4 to 78 eV, r²SCAN's closest approach is off by a mean 5.4% (the mark was 5%, the signed mean is +3.7% and the worst 13%), CCSD(T)'s by 5.4% and the ZBL formula's by 9.7%. In its changes between pairs, of a mean 0.61 Å, r²SCAN is off by 21% (the mark was a third), with the right sign in 219 of the 222 over 0.1 Å.", "doubts": ["All the methods lack spin–orbit coupling, which is strong in W. In rough tests of six pairs with W, Pt, Pb or Bi (smeared r²SCAN without spin, in the double-zeta basis), it raised the repulsion by 8 to 48% at 2 to 5 eV, and moved it by up to 5% near 35 eV, and by at most 0.6% over 200 eV. So the last few eV are probably too low, and the free atom's spin needn't be the real one's.", "Some of these results are doubtful; see the notes after them."], "free_atoms_in_r²SCAN": {"Sr": {"spin": 0, "highest_filled_level_eV": -3.58}, "W": {"spin": 6, "highest_filled_level_eV": -4.3}}, "energies_eV": [{"distance_Å": 0.35, "r²SCAN": 9518.3, "LDA": 9498.1, "PBE0": 9513.1, "ωB97M-V": 9518.4, "Hartree–Fock": 9524.3, "ZBL": 10480.3, "Kr–C": 9464.6, "Molière": 10796.6}, {"distance_Å": 0.4, "r²SCAN": 6531.8, "LDA": 6514.3, "PBE0": 6528.0, "ωB97M-V": 6532.0, "Hartree–Fock": 6539.9, "ZBL": 7210.8, "Kr–C": 6452.5, "Molière": 7699.7}, {"distance_Å": 0.45, "r²SCAN": 4603.6, "LDA": 4588.9, "PBE0": 4600.9, "ωB97M-V": 4603.9, "Hartree–Fock": 4612.1, "ZBL": 5101.9, "Kr–C": 4518.4, "Molière": 5606.9}, {"distance_Å": 0.5, "r²SCAN": 3273.0, "LDA": 3260.6, "PBE0": 3270.9, "ωB97M-V": 3273.3, "Hartree–Fock": 3280.2, "ZBL": 3692.5, "Kr–C": 3234.9, "Molière": 4146.1}, {"distance_Å": 0.6, "r²SCAN": 1714.8, "LDA": 1706.4, "PBE0": 1713.8, "ωB97M-V": 1715.1, "Hartree–Fock": 1719.4, "MP2": 1714.0, "CCSD(T)": 1715.5, "ZBL": 2038.6, "Kr–C": 1747.9, "Molière": 2342.3}, {"distance_Å": 0.7, "r²SCAN": 974.1, "LDA": 967.4, "PBE0": 973.6, "ωB97M-V": 974.5, "Hartree–Fock": 979.4, "MP2": 972.7, "CCSD(T)": 974.4, "ZBL": 1186.5, "Kr–C": 996.0, "Molière": 1364.1}, {"distance_Å": 0.8, "r²SCAN": 585.7, "LDA": 580.1, "PBE0": 585.6, "ωB97M-V": 586.3, "Hartree–Fock": 592.1, "MP2": 584.3, "CCSD(T)": 586.3, "ZBL": 718.2, "Kr–C": 589.6, "Molière": 811.6}, {"distance_Å": 0.9, "r²SCAN": 362.3, "LDA": 357.5, "PBE0": 362.3, "ωB97M-V": 362.9, "Hartree–Fock": 369.4, "MP2": 360.7, "CCSD(T)": 363.0, "ZBL": 448.5, "Kr–C": 358.8, "Molière": 490.6}, {"distance_Å": 1.0, "r²SCAN": 227.0, "LDA": 222.9, "PBE0": 227.4, "ωB97M-V": 228.4, "Hartree–Fock": 235.4, "MP2": 225.5, "CCSD(T)": 228.2, "ZBL": 287.6, "Kr–C": 222.8, "Molière": 300.3}, {"distance_Å": 1.1, "r²SCAN": 144.0, "LDA": 140.5, "PBE0": 144.4, "ωB97M-V": 145.2, "Hartree–Fock": 151.9, "MP2": 142.6, "CCSD(T)": 145.0, "ZBL": 188.6, "Kr–C": 140.4, "Molière": 185.7}, {"distance_Å": 1.2, "r²SCAN": 92.9, "LDA": 89.83, "PBE0": 93.29, "ωB97M-V": 93.99, "Hartree–Fock": 100.3, "MP2": 91.58, "CCSD(T)": 93.81, "ZBL": 126.3, "Kr–C": 89.56, "Molière": 115.8}, {"distance_Å": 1.3, "r²SCAN": 60.73, "LDA": 57.98, "PBE0": 61.08, "ωB97M-V": 61.7, "Hartree–Fock": 67.62, "MP2": 59.51, "CCSD(T)": 61.54, "ZBL": 86.16, "Kr–C": 57.64, "Molière": 72.69}, {"distance_Å": 1.4, "r²SCAN": 39.64, "LDA": 37.14, "PBE0": 39.93, "ωB97M-V": 40.28, "Hartree–Fock": 46.02, "MP2": 38.66, "CCSD(T)": 40.42, "ZBL": 59.78, "Kr–C": 37.36, "Molière": 45.91}, {"distance_Å": 1.5, "r²SCAN": 25.46, "LDA": 23.09, "PBE0": 25.66, "ωB97M-V": 26.01, "Hartree–Fock": 31.47, "MP2": 24.57, "CCSD(T)": 26.14, "ZBL": 42.13, "Kr–C": 24.36, "Molière": 29.15}, {"distance_Å": 1.6, "r²SCAN": 16.16, "LDA": 13.99, "PBE0": 16.37, "ωB97M-V": 16.69, "Hartree–Fock": 21.87, "MP2": 15.41, "CCSD(T)": 16.77, "ZBL": 30.1, "Kr–C": 15.97, "Molière": 18.58}, {"distance_Å": 1.8, "r²SCAN": 6.411, "LDA": 4.556, "PBE0": 6.643, "ωB97M-V": 6.88, "Hartree–Fock": 11.21, "MP2": 6.009, "CCSD(T)": 6.857, "ZBL": 15.92, "Kr–C": 6.941, "Molière": 7.642}, {"distance_Å": 2.0, "r²SCAN": 2.77, "LDA": 1.172, "PBE0": 2.995, "ωB97M-V": 3.181, "Hartree–Fock": 6.469, "MP2": 2.572, "CCSD(T)": 3.056, "ZBL": 8.759, "Kr–C": 3.057, "Molière": 3.182}, {"distance_Å": 2.2, "r²SCAN": 0.988, "LDA": -0.239, "PBE0": 1.254, "ωB97M-V": 1.497, "Hartree–Fock": 3.773, "MP2": 1.525, "CCSD(T)": 1.481, "ZBL": 4.962, "Kr–C": 1.36, "Molière": 1.338}, {"distance_Å": 2.4, "r²SCAN": 0.182, "LDA": -0.861, "PBE0": 0.469, "ωB97M-V": 0.475, "Hartree–Fock": 2.169, "MP2": 0.374, "CCSD(T)": 0.4, "ZBL": 2.874, "Kr–C": 0.61, "Molière": 0.568}, {"distance_Å": 2.6, "r²SCAN": -0.452, "LDA": -1.275, "PBE0": -0.345, "ωB97M-V": -0.364, "Hartree–Fock": 1.131, "MP2": -0.425, "CCSD(T)": -0.445, "ZBL": 1.693, "Kr–C": 0.276, "Molière": 0.242}, {"distance_Å": 2.8, "r²SCAN": -0.868, "LDA": -1.61, "PBE0": -0.783, "ωB97M-V": -0.796, "Hartree–Fock": 0.544, "MP2": -0.781, "CCSD(T)": -0.873, "ZBL": 1.009, "Kr–C": 0.125, "Molière": 0.104}], "closest_approach": {"about": "The turning point of a head-on collision with that energy in the centre-of-mass frame, by interpolating each method's energies.", "values": [{"energy_eV": 1, "distance_Å": {"r²SCAN": 2.198, "LDA": 2.017, "PBE0": 2.255, "ωB97M-V": 2.289, "Hartree–Fock": 2.636, "MP2": 2.287, "CCSD(T)": 2.282, "ZBL": 2.804, "Kr–C": 2.277, "Molière": 2.268}, "formulas'_errors_in_%_of_r²SCAN's_distance": {"ZBL": 27.6, "Kr–C": 3.6, "Molière": 3.2}, "of_the_methods_but_Hartree–Fock": {"spread_in_%_of_r²SCAN's_distance": 12.4, "against_ZBL": "all stop the atoms closer together"}}, {"energy_eV": 3, "distance_Å": {"r²SCAN": 1.982, "LDA": 1.87, "PBE0": 2.0, "ωB97M-V": 2.016, "Hartree–Fock": 2.285, "MP2": 1.957, "CCSD(T)": 2.005, "ZBL": 2.384, "Kr–C": 2.005, "Molière": 2.014}, "formulas'_errors_in_%_of_r²SCAN's_distance": {"ZBL": 20.3, "Kr–C": 1.2, "Molière": 1.6}, "of_the_methods_but_Hartree–Fock": {"spread_in_%_of_r²SCAN's_distance": 7.4, "against_ZBL": "all stop the atoms closer together"}}, {"energy_eV": 10, "distance_Å": {"r²SCAN": 1.702, "LDA": 1.663, "PBE0": 1.707, "ωB97M-V": 1.713, "Hartree–Fock": 1.839, "MP2": 1.69, "CCSD(T)": 1.714, "ZBL": 1.955, "Kr–C": 1.712, "Molière": 1.739}, "formulas'_errors_in_%_of_r²SCAN's_distance": {"ZBL": 14.8, "Kr–C": 0.6, "Molière": 2.2}, "of_the_methods_but_Hartree–Fock": {"spread_in_%_of_r²SCAN's_distance": 3.0, "against_ZBL": "all stop the atoms closer together"}}, {"energy_eV": 30, "distance_Å": {"r²SCAN": 1.463, "LDA": 1.446, "PBE0": 1.465, "ωB97M-V": 1.468, "Hartree–Fock": 1.513, "MP2": 1.456, "CCSD(T)": 1.469, "ZBL": 1.601, "Kr–C": 1.451, "Molière": 1.494}, "formulas'_errors_in_%_of_r²SCAN's_distance": {"ZBL": 9.4, "Kr–C": -0.8, "Molière": 2.1}, "of_the_methods_but_Hartree–Fock": {"spread_in_%_of_r²SCAN's_distance": 1.6, "against_ZBL": "all stop the atoms closer together"}}, {"energy_eV": 100, "distance_Å": {"r²SCAN": 1.183, "LDA": 1.176, "PBE0": 1.184, "ωB97M-V": 1.186, "Hartree–Fock": 1.201, "MP2": 1.18, "CCSD(T)": 1.185, "ZBL": 1.261, "Kr–C": 1.175, "Molière": 1.231}, "formulas'_errors_in_%_of_r²SCAN's_distance": {"ZBL": 6.6, "Kr–C": -0.6, "Molière": 4.1}, "of_the_methods_but_Hartree–Fock": {"spread_in_%_of_r²SCAN's_distance": 0.8, "against_ZBL": "all stop the atoms closer together"}}, {"energy_eV": 300, "distance_Å": {"r²SCAN": 0.94, "LDA": 0.937, "PBE0": 0.94, "ωB97M-V": 0.941, "Hartree–Fock": 0.946, "MP2": 0.939, "CCSD(T)": 0.941, "ZBL": 0.99, "Kr–C": 0.937, "Molière": 1.0}, "formulas'_errors_in_%_of_r²SCAN's_distance": {"ZBL": 5.3, "Kr–C": -0.3, "Molière": 6.4}, "of_the_methods_but_Hartree–Fock": {"spread_in_%_of_r²SCAN's_distance": 0.4, "against_ZBL": "all stop the atoms closer together"}}, {"energy_eV": 1000, "distance_Å": {"r²SCAN": 0.695, "LDA": 0.694, "PBE0": 0.695, "ωB97M-V": 0.695, "Hartree–Fock": 0.696, "MP2": 0.695, "CCSD(T)": 0.695, "ZBL": 0.733, "Kr–C": 0.699, "Molière": 0.759}, "formulas'_errors_in_%_of_r²SCAN's_distance": {"ZBL": 5.5, "Kr–C": 0.6, "Molière": 9.2}, "of_the_methods_but_Hartree–Fock": {"spread_in_%_of_r²SCAN's_distance": 0.2, "against_ZBL": "all stop the atoms closer together"}}, {"energy_eV": 3000, "distance_Å": {"r²SCAN": 0.513, "LDA": 0.512, "PBE0": 0.513, "ωB97M-V": 0.513, "Hartree–Fock": 0.513, "ZBL": 0.534, "Kr–C": 0.512, "Molière": 0.556}, "formulas'_errors_in_%_of_r²SCAN's_distance": {"ZBL": 4.1, "Kr–C": -0.2, "Molière": 8.4}, "of_the_methods_but_Hartree–Fock": {"spread_in_%_of_r²SCAN's_distance": 0.1, "against_ZBL": "all stop the atoms closer together"}}]}, "momentum_transfer_cross_section": {"about": "The classical scattering integral of 1 − cos θ over the impact area, at that energy in the centre-of-mass frame, by our own quadrature. A calculated curve counts only where it's positive, so the pair's attraction is left out. The nuclear stopping is the energy that the moving atom loses to one at rest, integrated over the impact area, and so is that area times half its loss in a head-on collision. It's for the elements' mean masses, and leaves out electronic stopping.", "values": [{"energy_eV": 100, "area_Å²": {"r²SCAN": 5.03, "LDA": 4.97, "PBE0": 5.03, "ωB97M-V": 5.05, "MP2": 4.99, "CCSD(T)": 5.05, "ZBL": 5.75, "Kr–C": 4.93, "Molière": 5.34}, "formulas'_errors_in_%_of_r²SCAN's_area": {"ZBL": 14.3, "Kr–C": -2.0, "Molière": 6.2}, "nuclear_stopping": {"Sr on W": {"energy_in_the_laboratory_eV": 148, "eV_Å²": {"r²SCAN": 325.0, "ZBL": 371.0}}, "W on Sr": {"energy_in_the_laboratory_eV": 310, "eV_Å²": {"r²SCAN": 681.0, "ZBL": 779.0}}}}, {"energy_eV": 300, "area_Å²": {"r²SCAN": 3.25, "LDA": 3.23, "PBE0": 3.25, "ωB97M-V": 3.26, "MP2": 3.24, "CCSD(T)": 3.26, "ZBL": 3.61, "Kr–C": 3.22, "Molière": 3.61}, "formulas'_errors_in_%_of_r²SCAN's_area": {"ZBL": 11.2, "Kr–C": -1.1, "Molière": 11.1}, "nuclear_stopping": {"Sr on W": {"energy_in_the_laboratory_eV": 443, "eV_Å²": {"r²SCAN": 629.0, "ZBL": 700.0}}, "W on Sr": {"energy_in_the_laboratory_eV": 929, "eV_Å²": {"r²SCAN": 1320.0, "ZBL": 1470.0}}}}, {"energy_eV": 1000, "area_Å²": {"r²SCAN": 1.85, "LDA": 1.84, "PBE0": 1.85, "ωB97M-V": 1.85, "MP2": 1.85, "CCSD(T)": 1.85, "ZBL": 2.04, "Kr–C": 1.85, "Molière": 2.16}, "formulas'_errors_in_%_of_r²SCAN's_area": {"ZBL": 10.6, "Kr–C": 0.4, "Molière": 17.2}, "nuclear_stopping": {"Sr on W": {"energy_in_the_laboratory_eV": 1477, "eV_Å²": {"r²SCAN": 1190.0, "ZBL": 1320.0}}, "W on Sr": {"energy_in_the_laboratory_eV": 3098, "eV_Å²": {"r²SCAN": 2500.0, "ZBL": 2770.0}}}}, {"energy_eV": 3000, "area_Å²": {"r²SCAN": 1.02, "LDA": 1.02, "PBE0": 1.02, "ωB97M-V": 1.02, "ZBL": 1.12, "Kr–C": 1.03, "Molière": 1.22}, "formulas'_errors_in_%_of_r²SCAN's_area": {"ZBL": 10.0, "Kr–C": 0.8, "Molière": 19.6}, "nuclear_stopping": {"Sr on W": {"energy_in_the_laboratory_eV": 4430, "eV_Å²": {"r²SCAN": 1980.0, "ZBL": 2180.0}}, "W on Sr": {"energy_in_the_laboratory_eV": 9294, "eV_Å²": {"r²SCAN": 4150.0, "ZBL": 4570.0}}}}]}, "electronic_states": {"about": "In r²SCAN. The screening is the energy as a share of the bare nuclei's repulsion. The spin is the excess of electrons with one spin over those with the other, or 2S. Where S² is well over S(S + 1), the determinant mixes several spin states, and its spin needn't be the true ground state's. Other methods' spins are given where their lowest configuration's differs. A dipole is positive if the second atom's end is. The next configuration's energy is over the lowest's, and is given only where one that was run lies within 1 eV. It has to differ in its numbers of σ, π, δ or φ electrons, or of doubly filled orbitals.", "values": [{"distance_Å": 0.35, "screening": 0.0823, "electrons": "40 σ, 46 π, 22 δ, 4 φ", "spin": 4, "S²": 6.0, "highest_filled_level_eV": -2.97, "dipole_D": -2.59, "spin_in_other_methods": {"Hartree–Fock": 2}, "next_configuration_eV": 0.46, "starts_tried": 20}, {"distance_Å": 0.4, "screening": 0.0645, "electrons": "40 σ, 48 π, 20 δ, 4 φ", "spin": 0, "S²": 0.0, "highest_filled_level_eV": -5.01, "dipole_D": -0.43, "starts_tried": 12}, {"distance_Å": 0.45, "screening": 0.0512, "electrons": "40 σ, 48 π, 20 δ, 4 φ", "spin": 0, "S²": 0.0, "highest_filled_level_eV": -5.91, "dipole_D": 1.31, "starts_tried": 10}, {"distance_Å": 0.5, "screening": 0.0404, "electrons": "40 σ, 48 π, 20 δ, 4 φ", "spin": 0, "S²": 0.0, "highest_filled_level_eV": -6.17, "dipole_D": -1.76, "starts_tried": 8}, {"distance_Å": 0.6, "screening": 0.0254, "electrons": "40 σ, 48 π, 20 δ, 4 φ", "spin": 0, "S²": 0.0, "highest_filled_level_eV": -6.05, "dipole_D": -1.98, "starts_tried": 7}, {"distance_Å": 0.7, "screening": 0.0168, "electrons": "40 σ, 48 π, 20 δ, 4 φ", "spin": 0, "S²": 0.0, "highest_filled_level_eV": -5.81, "dipole_D": -1.63, "starts_tried": 7}, {"distance_Å": 0.8, "screening": 0.0116, "electrons": "40 σ, 48 π, 20 δ, 4 φ", "spin": 0, "S²": 0.0, "highest_filled_level_eV": -5.59, "dipole_D": -1.16, "starts_tried": 8}, {"distance_Å": 0.9, "screening": 0.00805, "electrons": "40 σ, 48 π, 20 δ, 4 φ", "spin": 0, "S²": 0.0, "highest_filled_level_eV": -5.35, "dipole_D": -0.57, "next_configuration_eV": 0.26, "starts_tried": 12}, {"distance_Å": 1.0, "screening": 0.00561, "electrons": "42 σ, 46 π, 20 δ, 4 φ", "spin": 2, "S²": 2.01, "highest_filled_level_eV": -5.15, "dipole_D": -0.56, "next_configuration_eV": 0.83, "starts_tried": 12}, {"distance_Å": 1.1, "screening": 0.00391, "electrons": "42 σ, 46 π, 20 δ, 4 φ", "spin": 2, "S²": 2.01, "highest_filled_level_eV": -4.9, "dipole_D": -0.41, "next_configuration_eV": 0.95, "starts_tried": 17}, {"distance_Å": 1.2, "screening": 0.00275, "electrons": "42 σ, 46 π, 20 δ, 4 φ", "spin": 2, "S²": 2.01, "highest_filled_level_eV": -4.53, "dipole_D": -0.36, "next_configuration_eV": 0.96, "starts_tried": 18}, {"distance_Å": 1.3, "screening": 0.00195, "electrons": "42 σ, 46 π, 20 δ, 4 φ", "spin": 2, "S²": 2.01, "highest_filled_level_eV": -3.63, "dipole_D": -0.5, "next_configuration_eV": 0.13, "starts_tried": 19}, {"distance_Å": 1.4, "screening": 0.00137, "electrons": "42 σ, 47 π, 19 δ, 4 φ", "spin": 2, "S²": 2.01, "highest_filled_level_eV": -3.57, "dipole_D": -0.64, "next_configuration_eV": 0.09, "starts_tried": 20}, {"distance_Å": 1.5, "screening": 0.000943, "electrons": "42 σ, 48 π, 18 δ, 4 φ", "spin": 0, "S²": 1.01, "highest_filled_level_eV": -3.71, "dipole_D": -1.0, "spin_in_other_methods": {"LDA": 2, "PBE0": 2, "ωB97M-V": 2, "Hartree–Fock": 2, "MP2": 2, "CCSD(T)": 2}, "next_configuration_eV": 0.37, "starts_tried": 20}, {"distance_Å": 1.6, "screening": 0.000639, "electrons": "42 σ, 48 π, 18 δ, 4 φ", "spin": 0, "S²": 1.01, "highest_filled_level_eV": -3.56, "dipole_D": -1.61, "spin_in_other_methods": {"LDA": 2, "PBE0": 2, "ωB97M-V": 2, "Hartree–Fock": 2, "MP2": 2, "CCSD(T)": 2}, "next_configuration_eV": 0.68, "starts_tried": 18}, {"distance_Å": 1.8, "screening": 0.000285, "electrons": "42 σ, 48 π, 18 δ, 4 φ", "spin": 0, "S²": 1.01, "highest_filled_level_eV": -3.29, "dipole_D": -3.13, "spin_in_other_methods": {"LDA": 2, "PBE0": 2, "ωB97M-V": 2, "Hartree–Fock": 4, "MP2": 2, "CCSD(T)": 2}, "next_configuration_eV": 0.62, "starts_tried": 21}, {"distance_Å": 2.0, "screening": 0.000137, "electrons": "43 σ, 47 π, 18 δ, 4 φ", "spin": 4, "S²": 6.09, "highest_filled_level_eV": -3.34, "dipole_D": -5.45, "spin_in_other_methods": {"LDA": 2, "ωB97M-V": 2, "Hartree–Fock": 6, "MP2": 2, "CCSD(T)": 2}, "next_configuration_eV": 0.08, "starts_tried": 23}, {"distance_Å": 2.2, "screening": 5.37e-05, "electrons": "43 σ, 47 π, 18 δ, 4 φ", "spin": 4, "S²": 6.19, "highest_filled_level_eV": -3.01, "dipole_D": -5.26, "spin_in_other_methods": {"Hartree–Fock": 6, "MP2": 2}, "next_configuration_eV": 0.35, "starts_tried": 21}, {"distance_Å": 2.4, "screening": 1.08e-05, "electrons": "43 σ, 47 π, 18 δ, 4 φ", "spin": 4, "S²": 6.35, "highest_filled_level_eV": -2.63, "dipole_D": -4.57, "spin_in_other_methods": {"ωB97M-V": 6, "Hartree–Fock": 6, "MP2": 6, "CCSD(T)": 6}, "next_configuration_eV": 0.14, "starts_tried": 21}, {"distance_Å": 2.6, "screening": -2.9e-05, "electrons": "44 σ, 46 π, 18 δ, 4 φ", "spin": 6, "S²": 12.04, "highest_filled_level_eV": -3.28, "dipole_D": -1.68, "spin_in_other_methods": {"Hartree–Fock": 4}, "next_configuration_eV": 0.31, "starts_tried": 21}, {"distance_Å": 2.8, "screening": -6e-05, "electrons": "44 σ, 46 π, 18 δ, 4 φ", "spin": 6, "S²": 12.03, "highest_filled_level_eV": -3.33, "dipole_D": -1.86, "spin_in_other_methods": {"Hartree–Fock": 4}, "next_configuration_eV": 0.67, "starts_tried": 21}]}, "convergence_with_the_basis": [{"distance_Å": 0.5, "r²SCAN_eV": {"double_zeta": 3297.1, "triple_zeta": 3273.0, "quadruple_zeta": 3269.2}, "triple_over_quadruple_in_%": 0.1}, {"distance_Å": 0.9, "r²SCAN_eV": {"double_zeta": 365.9, "triple_zeta": 362.3, "quadruple_zeta": 360.0}, "triple_over_quadruple_in_%": 0.6}, {"distance_Å": 1.5, "r²SCAN_eV": {"double_zeta": 26.01, "triple_zeta": 25.46, "quadruple_zeta": 25.2}, "triple_over_quadruple_in_%": 1.0}, {"distance_Å": 2.0, "r²SCAN_eV": {"double_zeta": 2.859, "triple_zeta": 2.77, "quadruple_zeta": 2.721}, "triple_over_quadruple_in_%": 1.8}], "against_VASP": {"about": "How close VASP's PAW files can come. These are other runs than those above: r²SCAN without spin and with Fermi smearing of 0.3 eV, for the pair and its atoms, so that both codes treat spin and occupations alike. The values are free energies. VASP had its PBE-made files, a cubic box of 11 Å and the stated cutoff. Its error is against PySCF with all electrons, and includes those of its frozen cores, its overlapping spheres, its cutoff and its box, and that of PySCF's basis. The box's reached 3.5% in tests with Cs, at 3 eV. VASP's error is given as a percentage only where the all-electron repulsion is over 3 eV. A null is a run that didn't converge or finish, as VASP's may not where its spheres overlap far.", "values": [{"distance_Å": 1.1, "all_electrons_eV": 141.5, "VASP_eV": {"Sr_sv and W at 400 eV": 86.58, "Sr_sv and W_sv at 400 eV": 157.9, "Sr_sv_GW and W_sv_GW at 900 eV": 146.5}, "error_in_%": {"Sr_sv and W at 400 eV": -38.8, "Sr_sv and W_sv at 400 eV": 11.6, "Sr_sv_GW and W_sv_GW at 900 eV": 3.5}}, {"distance_Å": 1.2, "all_electrons_eV": 90.39, "VASP_eV": {"Sr_sv and W at 400 eV": 61.71, "Sr_sv and W_sv at 400 eV": 106.8, "Sr_sv_GW and W_sv_GW at 900 eV": 97.01}, "error_in_%": {"Sr_sv and W at 400 eV": -31.7, "Sr_sv and W_sv at 400 eV": 18.1, "Sr_sv_GW and W_sv_GW at 900 eV": 7.3}}, {"distance_Å": 1.3, "all_electrons_eV": 57.96, "VASP_eV": {"Sr_sv and W at 400 eV": 45.41, "Sr_sv and W_sv at 400 eV": 70.39, "Sr_sv_GW and W_sv_GW at 900 eV": 62.96}, "error_in_%": {"Sr_sv and W at 400 eV": -21.7, "Sr_sv and W_sv at 400 eV": 21.5, "Sr_sv_GW and W_sv_GW at 900 eV": 8.6}}, {"distance_Å": 1.4, "all_electrons_eV": 36.84, "VASP_eV": {"Sr_sv and W at 400 eV": 32.54, "Sr_sv and W_sv at 400 eV": 44.86, "Sr_sv_GW and W_sv_GW at 900 eV": 39.74}, "error_in_%": {"Sr_sv and W at 400 eV": -11.7, "Sr_sv and W_sv at 400 eV": 21.8, "Sr_sv_GW and W_sv_GW at 900 eV": 7.9}}, {"distance_Å": 1.5, "all_electrons_eV": 22.91, "VASP_eV": {"Sr_sv and W at 400 eV": 21.93, "Sr_sv and W_sv at 400 eV": 27.48, "Sr_sv_GW and W_sv_GW at 900 eV": 24.28}, "error_in_%": {"Sr_sv and W at 400 eV": -4.3, "Sr_sv and W_sv at 400 eV": 20.0, "Sr_sv_GW and W_sv_GW at 900 eV": 6.0}}, {"distance_Å": 1.6, "all_electrons_eV": 13.75, "VASP_eV": {"Sr_sv and W at 400 eV": 13.87, "Sr_sv and W_sv at 400 eV": 16.14, "Sr_sv_GW and W_sv_GW at 900 eV": 14.32}, "error_in_%": {"Sr_sv and W at 400 eV": 0.9, "Sr_sv and W_sv at 400 eV": 17.4, "Sr_sv_GW and W_sv_GW at 900 eV": 4.2}}, {"distance_Å": 1.8, "all_electrons_eV": 4.028, "VASP_eV": {"Sr_sv and W at 400 eV": 4.39, "Sr_sv and W_sv at 400 eV": 4.71, "Sr_sv_GW and W_sv_GW at 900 eV": 4.154}, "error_in_%": {"Sr_sv and W at 400 eV": 9.0, "Sr_sv and W_sv at 400 eV": 16.9, "Sr_sv_GW and W_sv_GW at 900 eV": 3.1}}, {"distance_Å": 2.0, "all_electrons_eV": 0.244, "VASP_eV": {"Sr_sv and W at 400 eV": 0.455, "Sr_sv and W_sv at 400 eV": 0.534, "Sr_sv_GW and W_sv_GW at 900 eV": 0.285}}, {"distance_Å": 2.2, "all_electrons_eV": -1.169, "VASP_eV": {"Sr_sv and W at 400 eV": -1.11, "Sr_sv and W_sv at 400 eV": -1.044, "Sr_sv_GW and W_sv_GW at 900 eV": -1.165}}, {"distance_Å": 2.4, "all_electrons_eV": -1.718, "VASP_eV": {"Sr_sv and W at 400 eV": -1.729, "Sr_sv and W_sv at 400 eV": -1.673, "Sr_sv_GW and W_sv_GW at 900 eV": -1.726}}]}, "notes_on_the_results": {"doubts": ["At 2.2 Å a coupled-cluster amplitude is over 0.25, so one determinant describes the pair poorly, and MP2 and CCSD(T) are less sure there."]}, "run_times": ["a free atom's levels in PySCF, in r²SCAN and then Hartree–Fock, to choose its frozen core, 2 runs (1 atoms): 3 to 18 s each on 16 vCPUs (AMD EPYC).", "all-electron runs of a free atom in PySCF: a search of its configurations in r²SCAN, and then LDA, PBE0, ωB97M-V, Hartree–Fock, MP2 and CCSD(T), 2 runs (1 atoms): 34 to 366 s each on 16 vCPUs (AMD EPYC, Intel Xeon).", "all-electron runs of the pair at each distance in PySCF: a search of its configurations in r²SCAN, and then LDA, PBE0, ωB97M-V, Hartree–Fock, MP2 and CCSD(T) (2 atoms): 16,830 s on 32 vCPUs (AMD EPYC).", "a search of the pair's configurations, in all-electron Hartree–Fock in PySCF (2 atoms): 9,199 s on 32 vCPUs (AMD EPYC).", "all-electron runs of a free atom in PySCF, from each high-spin filling of its s and d orbitals: r²SCAN, LDA, PBE0, ωB97M-V, Hartree–Fock, MP2 and CCSD(T) (1 atoms): 236 s on 16 vCPUs (Intel Xeon).", "all-electron r²SCAN single points without spin in PySCF, of the pair and its atoms (2 atoms): 486 s on 16 vCPUs (AMD EPYC)."]}